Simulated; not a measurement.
{"formula": "NaAlP2S6", "space_group": "Fdd2", "property": "surface energy and band edges", "of": {"face": "(0 1 1)", "terminations": ["S, with Na at 0.63 Å beneath it as cut", "S, with Al at 0.63 Å, S at 1.27 Å and S at 1.48 Å beneath it as cut"]}, "method": {"name": "r²SCAN on a slab", "program": "dft"}, "notes": ["The cut breaks 4.1 Al–S (2.46 to 2.47 Å) and 4.1 Na–S (2.89 to 2.90 Å) bonds per nm², for the two new faces together.", "The slab's two sides differ, so its energy and stress are their means, and any pair of numbers is in the order of the terminations.", "The slab is bare and stoichiometric. A learned potential (PET-OMat) chose its cut.", "The remaining notes are on the crystal's structure and ground state.", "The gap in r²SCAN is typically 20 to 30% too narrow, by our tests."], "caution": "Some of these results are doubtful; see the notes after them.", "structure": {"cell": {"a": 8.198, "b": 11.026, "c": 20.862}, "sites": [["Na", "8a", 0, 0, 0], ["Al", "8a", 0, 0, 0.3361], ["P", "16b", 0.1102, 0.4409, 0.6758], ["S", "16b", 0.0038, 0.2786, 0.8487], ["S", "16b", 0.03, 0.2392, 0.5099], ["S", "16b", 0.034, 0.267, 0.668]], "relaxed_in": "r²SCAN", "starting_structure": "a calculated one from the Materials Project", "slab": {"atoms": 100, "thickness_A": 24.4, "surface_cell": {"a": 8.2, "b": 11.8, "gamma": 90.0}}}, "values": {"mean_surface_energy_J_per_m2": null, "ionisation_energy_eV": null, "electron_affinity_eV": null}, "ground_state": {"method": "r²SCAN", "program": "dft", "energy_above_hull_meV_per_atom": 0, "magnetic_order": "none"}, "notes_on_the_results": {"notes": ["As cut, the slab has an electric field inside, from a polar cut or from charge that passes between its sides, and it wasn't relaxed. Another termination of this face needn't have one. Such a field tilts a slab's levels, and makes its energy depend on its thickness. So its figures are unreliable, and none is given as a value."], "on_the_method": {"known_error": "None applies, since it gives no value."}}, "run_times": {"this_property": ["The learned potential PET-OMat, first guess at the structure, which DFT may not use (20 atoms): 15 s on 4 vCPUs (AMD EPYC).", "The learned potential PET-OMat, screening and relaxations of candidate slabs, 4 runs (at most 128 atoms): from 2.0 min (1 face) to 9.2 min (14 faces) on 16 vCPUs, summing to 17 min.", "r²SCAN relaxation in a fixed cell (80 atoms, 3 k-points, cell with vacuum, 7 steps): 58 s on 16 vCPUs (AMD EPYC).", "r²SCAN single point, 3 runs: from 10 s (20 atoms, 24 k-points) to 68 s (80 atoms, 3 k-points, cell with vacuum) on 4 vCPUs, summing to 94 s.", "r²SCAN relaxation in a fixed cell, 2 runs (cell with vacuum): 64 s (60 atoms, 4 k-points, 8 steps) and 2.7 min (120 atoms, 3 k-points, 9 steps) on 16 vCPUs (Intel Xeon).", "r²SCAN single point, 11 runs: from 21 s (80 atoms, 2 k-points, cell with vacuum) to 5.2 min (100 atoms, 35 k-points, cell with vacuum) on 16 vCPUs, summing to 20 min.", "r²SCAN single point, 2 runs (20 atoms): 18 s (24 k-points) and 26 s (30 k-points) on 4 vCPUs (Intel Xeon).", "r²SCAN single point with band energies (120 atoms, 3 k-points, bands at 10 k-points, cell with vacuum): 3.5 min on 16 vCPUs (Intel Xeon).", "r²SCAN single point with band energies, 2 runs (20 atoms, bands at 1 k-point): 15 s (15 k-points) and 19 s (3×3×3 k-mesh) on 4 vCPUs (Intel Xeon).", "HSE06 single point with band energies (20 atoms, 15 k-points, bands at 3 k-points): 26 s on 16 vCPUs (Intel Xeon).", "HSE06 single point (80 atoms, 2 k-points, cell with vacuum): 93 s on 16 vCPUs (Intel Xeon).", "Together these used 13 vCPU-hours.", "These runs were for 5 cuts of its faces together."]}}